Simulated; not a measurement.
{"subject": "Diffusion of Zn in place of Ni, with one Ni vacancy, along the coincidence interface of NiAl(110) with O-terminated α-quartz SiO2(0001)", "series": ["Vacancies, alone or with a guest, diffusing along the coincidence interface of NiAl(110) with O-terminated α-quartz SiO2(0001), in which the moving element changes", "Diffusion of Zn in place of Ni, with one Ni vacancy, along interfaces of NiAl (CsCl type), in which the liner or cap changes"], "method": "Plane-wave PAW r²SCAN, at a cutoff of 540 eV, with no spin–orbit coupling, zero-point energy, tunnelling or entropy. The periodic cell has 320 sites and one defect, 8.6 Å from its images. Its size is fixed, as are the atoms at its second interface, 12.1 Å away through the NiAl and 10.9 Å on the other side. The perfect crystal's cell has 128 sites, and meshes that are about as dense. A learned potential proposed the defect's forms and the hops between them, some of several atoms at once, from 4.5 Å into the NiAl, where heights are negative, to 1.0 Å beyond the interface. The guest wasn't tried on the sites of the SiO2 or inside that, where it may lie lower. An optimiser of ours then relaxed on r²SCAN's forces the forms that might be lowest, and the forms and saddles of the lowest routes, aiming at 0.03 eV/Å, on 2 k-points and with a Gaussian smearing of 0.25 eV. Those runs had no spin. It passed by those of the host's hops that the potential, corrected by the case's DFT results, put about 0.3 eV or more under their route's top. For some lesser hop it found only a path that stays under the route's top, and no saddle. Hops in which atoms pass from site to site in a ring round the cell, or that take an antisite about half its width from the rest of the defect, were left out. Each relaxed hop was traced from end to end, in steps that move no atom by more than about 1 Å, so a short one may have no points but its ends and its top. No frequencies were calculated. Each energy is a single point on 14 k-points, with a search for lower electronic states, extrapolated from a smearing of 0.15 eV. There the program solves a few k-points and interpolates to the rest, and the search's trials take a coarser mesh. The other methods are such single points on r²SCAN's deciding structures, on 14 k-points, scaled to their own volume of NiAl: PBEsol (510 eV, lengths × 0.9993) and RPBE (510 eV, lengths × 1.0186). Lengths, charges and moments are r²SCAN's. A route is a chain of hops that carries Zn on without end, at least partly along the named direction, and its migration barrier is its highest point over that defect's lowest form. A guest and its vacancy or extra atom travel together, within about half the cell's width, so routes on which they part are left out. Of the host's atoms only Ni was sent from site to site, so forms and routes with antisites weren't sought, though any that turned up count. They could raise or lower the barrier. Each migration barrier counts from the lowest state in its own cell, so where the interface binds the mover it can have a higher one than the crystal and still carry more.", "known_errors": "In random cases without a gap, a second search, twice as hard and on another potential, changed the easiest direction's value by 0.03 eV on average (2% of the mean value), and by over 0.1 eV in 4 of 32, and the other direction's by 0.02 eV on average (1% of the mean value), and by over 0.1 eV in 3 of 32. In tests, mostly of metals' grain boundaries, a new search in a cell of about twice the area changed the easiest direction's value by 0.15 eV on average (8% of the mean value), and by over 0.1 eV in 7 of 12, and the other direction's by 0.13 eV on average (6% of the mean value), and by over 0.1 eV in 3 of 11. One ordered boundary or interface at 0 K isn't a real one, which is more disordered and has many routes. ", "lab_check": "This sort missed its lab check, of activation energies along wires' interfaces. Differences between liners or caps were off by 0.39 eV, or 128% of their measured size. Real liners and caps are often amorphous, and ours are crystals.", "clean_interface": {"method": "r²SCAN", "surface_cells_of_wire_and_partner": [15, 8], "angle_between_their_shortest_lattice_vectors_deg": 30.0, "wire_strain_percent": 0, "partner_principal_strains_percent": [2.9, 0.8], "wire_thickness_A": 12.1, "partner_thickness_A": 10.9, "wire_atoms_in_a_full_layer": 30, "wire_atoms_added_at_the_interface": 4, "wires_outer_layers": [{"atoms": 5, "spacing_from_the_partners_first_layer_A": 0.46}, {"atoms": 29, "spacing_from_the_partners_first_layer_A": 2.39}], "pairs_across_the_interface": {"Al-O": {"shortest_A": 1.72, "within_2.24_A": {"pairs_per_nm2": 14.4, "mean_A": 1.88}}, "Al-Si": {"shortest_A": 2.82}, "Ni-O": {"shortest_A": 2.18, "within_2.28_A": {"pairs_per_nm2": 1.1, "mean_A": 2.21}}, "Ni-Si": {"shortest_A": 3.21}}, "work_of_separation_J_m2": 5.68, "parted_face": "The faces keep the interface's own arrangement or number of atoms, so they aren't both perfect.", "work_of_adhesion_against_a_perfect_face_J_m2": 5.0, "work_of_parting_one_layer_within_the_wire_J_m2": 3.37, "bonds_that_the_partners_bare_face_formed_A": {"O-O": [1.44, 1.61, 1.61, 1.61, 1.61, 1.62, 1.62]}, "partner": "Every layer of it has distorted, by 0.31 to 1.19 Å.", "found_by": "learned potentials' searches over translations and the number of the wire's formula units, with the lowest forms relaxed in r²SCAN. The orientation and termination were chosen, and the interface was kept sharp.", "antisites": "The clean interface already has Ni on sites of the crystal's Al (1.3 to 1.6 Å from the plane). Sites here are named by their atoms in the clean cell. So a guest or vacancy in such an atom's place is really on the other sublattice, and its binding includes that antisite's removal, while the other element in its place restores the crystal's order."}, "doubts": ["Some of these results are doubtful; see the notes after them."], "in_the_perfect_crystal": [{"defect": "Zn in place of Ni, with one Ni vacancy", "searched": {"PET-MAD": {"starts": 20, "forms": 4, "paths": 13}, "r²SCAN": {"forms": 4, "paths": 2}}, "forms": [{"form": "A", "Zn": {"neighbours_A": {"Al": [2.54, 2.54, 2.54, 2.57, 2.57, 2.57, 2.59, 2.6], "Ni": [2.82, 2.82, 2.82, 2.88, 2.89, 2.89]}, "next_atom_beyond_those_A": 4.01, "Voronoi_volume_A3": 12.6, "from_the_nearest_Ni_site_A": 0.05, "Bader_charge_e": -1.04}, "emptiest_Ni_site_before_it_was_emptied": {"neighbours_A": {"Al": [2.48, 2.48, 2.48, 2.48, 2.48, 2.48, 2.48, 2.48], "Ni": [2.86, 2.86, 2.86, 2.86, 2.86, 2.86]}, "next_atom_beyond_those_A": 4.05, "Voronoi_volume_A3": 11.7}, "nearest_atom_to_that_site_now_A": 2.31, "Zn_to_that_A": 4.91, "over_the_lowest_form_eV": {"r²SCAN": 0.0}}, {"form": "B", "Zn": {"neighbours_A": {"Al": [2.55, 2.55, 2.56, 2.56, 2.56, 2.56, 2.57, 2.57], "Ni": [2.83, 2.84, 2.84, 2.84, 2.88, 2.88]}, "next_atom_beyond_those_A": 4.02, "Voronoi_volume_A3": 12.6, "from_the_nearest_Ni_site_A": 0.02, "Bader_charge_e": -0.98}, "emptiest_Ni_site_before_it_was_emptied": {"neighbours_A": {"Al": [2.48, 2.48, 2.48, 2.48, 2.48, 2.48, 2.48, 2.48], "Ni": [2.86, 2.86, 2.86, 2.86, 2.86, 2.86]}, "next_atom_beyond_those_A": 4.05, "Voronoi_volume_A3": 11.7}, "nearest_atom_to_that_site_now_A": 2.38, "Zn_to_that_A": 4.03, "over_the_lowest_form_eV": {"r²SCAN": 0.01}}, {"form": "C", "Zn": {"neighbours_A": {"Al": [2.56, 2.56, 2.56, 2.56, 2.56, 2.56, 2.56, 2.56], "Ni": [2.81, 2.81, 2.86, 2.86, 2.86, 2.86]}, "next_atom_beyond_those_A": 4.05, "Voronoi_volume_A3": 12.5, "from_the_nearest_Ni_site_A": 0.0, "Bader_charge_e": -1.05}, "emptiest_Ni_site_before_it_was_emptied": {"neighbours_A": {"Al": [2.48, 2.48, 2.48, 2.48, 2.48, 2.48, 2.48, 2.48], "Ni": [2.86, 2.86, 2.86, 2.86, 2.86, 2.86]}, "next_atom_beyond_those_A": 4.05, "Voronoi_volume_A3": 11.7}, "nearest_atom_to_that_site_now_A": 2.42, "Zn_to_that_A": 5.73, "over_the_lowest_form_eV": {"r²SCAN": 0.08}}, {"form": "D", "Zn": {"neighbours_A": {"Al": [2.55, 2.55, 2.55, 2.55, 2.56, 2.56, 2.57, 2.57], "Ni": [2.8, 2.83, 2.83, 2.83, 2.83]}, "next_atom_beyond_those_A": 4.03, "Voronoi_volume_A3": 12.7, "from_the_nearest_Ni_site_A": 0.04, "Bader_charge_e": -1.28}, "emptiest_Ni_site_before_it_was_emptied": {"neighbours_A": {"Al": [2.48, 2.48, 2.48, 2.48, 2.48, 2.48, 2.48, 2.48], "Ni": [2.86, 2.86, 2.86, 2.86, 2.86, 2.86]}, "next_atom_beyond_those_A": 4.05, "Voronoi_volume_A3": 11.7}, "nearest_atom_to_that_site_now_A": 2.43, "Zn_to_that_A": 2.9, "over_the_lowest_form_eV": {"r²SCAN": 0.14}}], "main_hops": [{"hop": 1, "between_forms": ["D", "D"], "atoms_that_move_A": [["Zn", 2.94]], "Zn_at_the_top": {"neighbours_A": {"Al": [2.32, 2.33, 2.35, 2.36]}, "next_atom_beyond_those_A": 3.12, "Voronoi_volume_A3": 16.2}, "top_over_its_two_ends_eV": {"r²SCAN": [2.11, 2.11]}, "top_over_the_lowest_form_eV": {"r²SCAN": 2.25}}, {"hop": 2, "between_forms": ["B", "D"], "atoms_that_move_A": [["Ni", 2.95]], "Ni_at_the_top": {"neighbours_A": {"Al": [2.19, 2.22, 2.3, 2.34]}, "next_atom_beyond_those_A": 2.9, "Voronoi_volume_A3": 15.2}, "top_over_its_two_ends_eV": {"r²SCAN": [2.82, 2.69]}, "top_over_the_lowest_form_eV": {"r²SCAN": 2.83}}], "lowest_route_in_any_direction": {"hops_in_a_repeat": 5, "repeat_A": 2.86, "highest_hop": 2, "migration_barrier_eV": {"r²SCAN": 2.83, "PBEsol": 2.68, "RPBE": 2.41}}}], "at_the_interface": [{"defect": "Zn in place of Ni, with one Ni vacancy", "searched": {"PET-MAD": {"starts": 292, "forms": 343, "paths": 449}, "r²SCAN": {"forms": 70, "paths": 28, "further_tops_looked_at": 13}}, "forms": [{"form": "A", "Zn": {"height_A": -1.58, "neighbours_A": {"Ni": [2.38, 2.38, 2.41, 2.41], "Al": [2.68, 2.78, 2.81, 2.84, 2.9]}, "next_atom_beyond_those_A": 3.26, "Voronoi_volume_A3": 17.8, "from_the_nearest_Ni_site_A": 0.1}, "emptiest_Ni_site_before_it_was_emptied": {"height_A": -1.55, "neighbours_A": {"Al": [2.29, 2.31, 2.48, 2.52, 2.61], "Ni": [2.48, 2.59, 2.74]}, "next_atom_beyond_those_A": 2.88, "Voronoi_volume_A3": 14.7}, "nearest_atom_to_that_site_now_A": 2.12, "Zn_to_that_A": 2.55, "over_the_lowest_form_eV": {"r²SCAN": 0.0}}, {"form": "B", "Zn": {"height_A": -1.16, "neighbours_A": {"O": [2.21, 2.75], "Al": [2.6, 2.61, 2.68, 2.69, 2.73], "Ni": [2.61, 2.73]}, "next_atom_beyond_those_A": 3.05, "Voronoi_volume_A3": 15.3, "from_the_nearest_Ni_site_A": 0.35}, "emptiest_Ni_site_before_it_was_emptied": {"height_A": -3.24, "neighbours_A": {"Al": [2.45, 2.47, 2.48, 2.48, 2.52, 2.53, 2.55, 2.55], "Ni": [2.67, 2.7, 2.83, 2.87, 2.9, 2.99]}, "next_atom_beyond_those_A": 3.94, "Voronoi_volume_A3": 11.8}, "nearest_atom_to_that_site_now_A": 2.36, "Zn_to_that_A": 3.01, "host_atoms_well_off_their_sites": 1, "over_the_lowest_form_eV": {"r²SCAN": 1.59}}, {"form": "C", "Zn": {"height_A": -1.24, "neighbours_A": {"Al": [2.54, 2.55, 2.58, 2.7, 2.87, 2.92], "Ni": [2.59, 2.61, 2.78]}, "next_atom_beyond_those_A": 3.25, "Voronoi_volume_A3": 17.4, "from_the_nearest_Ni_site_A": 0.33, "Bader_charge_e": -0.7}, "emptiest_Ni_site_before_it_was_emptied": {"height_A": -1.49, "neighbours_A": {"Al": [2.36, 2.36, 2.41, 2.46, 2.47, 2.51], "Ni": [2.52, 2.72, 2.74, 2.82, 2.83]}, "next_atom_beyond_those_A": 3.18, "Voronoi_volume_A3": 12.4}, "nearest_atom_to_that_site_now_A": 2.17, "Zn_to_that_A": 3.0, "over_the_lowest_form_eV": {"r²SCAN": 2.11}}, {"form": "D", "Zn": {"height_A": -1.25, "neighbours_A": {"Ni": [2.55, 2.78, 2.83, 3.0], "Al": [2.58, 2.61, 2.65, 2.66, 2.69, 2.84]}, "next_atom_beyond_those_A": 3.29, "Voronoi_volume_A3": 17.2, "from_the_nearest_Ni_site_A": 0.2}, "emptiest_Ni_site_before_it_was_emptied": {"height_A": -3.44, "neighbours_A": {"Al": [2.43, 2.47, 2.47, 2.48, 2.49, 2.51, 2.69], "Ni": [2.52, 2.66, 2.82, 2.82, 2.84, 2.86, 2.92]}, "next_atom_beyond_those_A": 3.93, "Voronoi_volume_A3": 11.8}, "nearest_atom_to_that_site_now_A": 2.34, "Zn_to_that_A": 4.02, "over_the_lowest_form_eV": {"r²SCAN": 2.26}}, {"form": "E", "Zn": {"height_A": 0.42, "neighbours_A": {"O": [2.01, 2.2], "Ni": [2.36, 2.49], "Al": [2.62]}, "next_atom_beyond_those_A": 2.81, "Voronoi_volume_A3": 15.3, "from_the_nearest_Ni_site_A": 2.35, "moment_muB": 0.0}, "emptiest_Ni_site_before_it_was_emptied": {"height_A": -3.24, "neighbours_A": {"Al": [2.45, 2.47, 2.48, 2.48, 2.52, 2.53, 2.55, 2.55], "Ni": [2.67, 2.7, 2.83, 2.87, 2.9, 2.99]}, "next_atom_beyond_those_A": 3.94, "Voronoi_volume_A3": 11.8}, "nearest_atom_to_that_site_now_A": 2.04, "Zn_to_that_A": 4.37, "host_atoms_well_off_their_sites": 1, "over_the_lowest_form_eV": {"r²SCAN": 2.79}}], "main_hops": [{"hop": 1, "between_forms": ["B", "E"], "atoms_that_move_A": [["Ni", 2.52], ["Zn", 2.29]], "Zn_at_the_top": {"height_A": 0.19, "neighbours_A": {"O": [1.97]}, "next_atom_beyond_those_A": 2.39, "Voronoi_volume_A3": 15.1, "moment_muB": 0.0}, "top_over_its_two_ends_eV": {"r²SCAN": [2.06, 0.86]}, "top_over_the_lowest_form_eV": {"r²SCAN": 3.65}}, {"hop": 2, "between_forms": ["D", "C"], "atoms_that_move_A": [["Ni", 2.91]], "Ni_at_the_top": {"height_A": -1.93, "neighbours_A": {"Al": [2.19, 2.26], "Ni": [2.28]}, "next_atom_beyond_those_A": 2.55, "Voronoi_volume_A3": 14.4}, "top_over_its_two_ends_eV": {"r²SCAN": [1.53, 1.68]}, "top_over_the_lowest_form_eV": {"r²SCAN": 3.79}}], "lowest_route_along_[001]": {"hops_in_a_repeat": 23, "repeat_A": {"[001]": 8.59, "[1-10]": 0.0}, "highest_hop": 1, "migration_barrier_eV": {"r²SCAN": 3.65, "PBEsol": 3.63, "RPBE": 3.34}}, "lowest_route_along_[1-10]": {"hops_in_a_repeat": 42, "repeat_A": {"[001]": 0.0, "[1-10]": 20.25}, "highest_hop": 2, "migration_barrier_eV": {"r²SCAN": 3.79, "PBEsol": 3.63, "RPBE": 3.34}}}], "result": {"in the perfect crystal": {"migration_barrier_eV": {"r²SCAN": 2.83, "PBEsol": 2.68, "RPBE": 2.41}}, "along [001]": {"migration_barrier_eV": {"r²SCAN": 3.65, "PBEsol": 3.63, "RPBE": 3.34}}, "along [1-10]": {"migration_barrier_eV": {"r²SCAN": 3.79, "PBEsol": 3.63, "RPBE": 3.34}}, "segregation_energy_eV_negative_if_bound": {"r²SCAN": -3.12, "PBEsol": -2.94, "RPBE": -2.89}, "easiest_top_over_the_lowest_state_in_the_perfect_crystal_eV": {"r²SCAN": 0.52, "PBEsol": 0.69, "RPBE": 0.45}, "easiest_direction_less_the_perfect_crystal_eV": {"r²SCAN": 0.82, "PBEsol": 0.95, "RPBE": 0.93}, "agreement": "The methods agree on the sign. In r²SCAN, PBEsol and RPBE the migration barrier is higher along the interface. They span 0.13 eV, or 14% of the largest.", "with_the_segregation_energy_counted": {"about": "That difference plus the segregation energy is the change in the activation energy of the flux that this defect carries, while it's dilute and in equilibrium with the perfect crystal. A strongly bound one soon fills its sites, and then gains less. Another defect may carry more.", "easiest_direction_less_the_perfect_crystal_eV": {"r²SCAN": -2.3, "PBEsol": -1.99, "RPBE": -1.96}, "agreement": "The methods agree on the sign. In r²SCAN, PBEsol and RPBE that flux has a lower activation energy along the interface. They span 0.34 eV, or 15% of the largest."}, "log10_rates": {"about": "The common logarithm of (kT/h) exp(−E/kT), per second, with that migration barrier as E. The prefactor is assumed, and entropies and correlation are left out, so it may be off by a few powers of ten. It's for a defect that is already there.", "at_100_C": {"easiest direction": {"r²SCAN": -36.4, "PBEsol": -36.1, "RPBE": -32.2, "spread": 4.2}, "perfect crystal": {"r²SCAN": -25.3, "PBEsol": -23.3, "RPBE": -19.7, "spread": 5.6}}, "at_400_C": {"easiest direction": {"r²SCAN": -14.2, "PBEsol": -14.0, "RPBE": -11.9, "spread": 2.3}, "perfect crystal": {"r²SCAN": -8.0, "PBEsol": -6.9, "RPBE": -4.9, "spread": 3.1}}}}, "structures": {"of": "Zn in place of Ni, with one Ni vacancy, at the interface, relaxed in r²SCAN", "cell_A": [[8.5906, 0.0, 0.0], [0.0, 20.2483, 0.0], [-0.2055, -1.1179, 22.9978]], "interface_at_z_A": 11.5, "symbols": "Al Al Al Al Al Al Al Al Al Al Al Al Al Al Al Si Si Si Si Si Si Si Si O O O O O O O O O O O O O O O O Ni Ni Ni Ni Ni Ni Ni Ni Ni Ni Ni Ni Ni Ni Ni Al Al Al Al Al Al Al Al Al Al Al Al Al Al Al Al Al Al Al Al Al Al Al Al Al Al Al Al Al Al Al Al Al Al Al Al Al Al Al Al Al Al Al Al Al Al Al Al Al Al Al Al Al Al Al Al Al Al Al Al Al Al Al Al Al Al Al Al Al Al Al Al Al Al Al O O O O O O O O O O O O O O O O Si Si Si Si Si Si Si Si O O O O O O O O O O O O O O O O Si Si Si Si Si Si Si Si O O O O O O O O O O O O O O O O Si Si Si Si Si Si Si Si O O O O O O O O O O O O O O O O Si Si Si Si Si Si Si Si O O O O O O O O O O O O O O O O Al Al Ni Ni Ni Ni Ni Ni Ni Ni Ni Ni Ni Ni Ni Ni Ni Ni Ni Ni Ni Ni Ni Ni Ni Ni Ni Ni Ni Ni Ni Ni Ni Ni Ni Ni Ni Ni Ni Ni Ni Ni Ni Ni Ni Ni Ni Ni Ni Ni Ni Ni Ni Ni Ni Ni Ni Ni Ni Ni Ni Ni Ni Ni Ni Ni Ni Ni Ni Ni Ni Ni Ni Ni Ni Ni Ni Zn", "lowest_form_A": [[0.32, 1.73, 0.01], [-0.1, 4.44, 22.55], [0.33, 8.46, 22.94], [0.19, 12.48, 23.0], [0.07, 16.78, 22.88], [2.83, 0.67, 22.97], [3.29, 5.0, 22.6], [2.36, 9.73, 21.54], [2.89, 12.56, 22.99], [3.01, 16.68, 22.89], [5.64, 0.66, 22.92], [6.07, 5.73, 0.18], [5.98, 9.55, 0.02], [5.87, 12.32, 22.56], [5.81, 16.92, 22.61], [6.15, -0.82, 20.42], [6.05, 14.71, 20.44], [5.92, 9.85, 20.38], [5.83, 4.63, 20.53], [1.69, 17.09, 20.41], [1.72, 12.2, 20.11], [1.8, 7.1, 20.4], [1.35, 2.23, 20.61], [6.41, 18.18, 21.43], [6.56, 13.49, 21.38], [6.09, 8.53, 21.29], [6.87, 3.85, 21.57], [2.34, 15.92, 21.35], [2.2, 10.68, 20.13], [2.33, 6.0, 21.45], [1.42, 0.97, 21.67], [5.23, 15.69, 21.45], [5.42, 11.06, 21.35], [4.89, 5.3, 21.72], [5.48, 0.41, 21.19], [1.46, 12.82, 21.64], [1.16, 8.38, 21.2], [1.01, 3.58, 21.42], [0.73, 17.83, 21.5], [7.41, 20.07, 0.19], [7.31, 3.6, 0.29], [7.67, 7.64, 0.39], [7.73, 11.6, 0.33], [7.57, 15.77, 0.08], [1.77, 19.88, 0.2], [2.13, 4.27, 0.26], [1.57, 7.4, 0.3], [1.76, 11.62, 0.53], [1.49, 14.75, 22.98], [4.41, 19.92, 0.24], [4.51, 3.78, 0.38], [3.17, 9.55, 0.44], [4.38, 11.6, 0.14], [4.62, 15.63, 0.08], [0.36, 3.66, 2.02], [0.37, 7.71, 2.26], [0.28, 11.73, 2.33], [0.33, 15.74, 1.98], [0.27, 19.82, 2.04], [3.11, 3.6, 2.24], [3.2, 7.74, 2.05], [3.26, 11.7, 2.26], [3.17, 15.75, 1.95], [3.12, 19.81, 2.12], [6.0, 3.67, 2.2], [6.0, 7.66, 2.08], [6.05, 11.72, 2.08], [6.06, 15.76, 1.99], [6.0, 19.86, 2.05], [0.31, 5.66, 4.14], [0.28, 9.71, 4.21], [0.3, 13.76, 4.14], [0.27, 17.77, 3.93], [0.28, 1.6, 4.06], [3.16, 5.66, 4.16], [3.21, 9.71, 4.19], [3.2, 13.75, 4.12], [3.17, 17.77, 3.95], [3.14, 1.59, 4.11], [6.03, 5.65, 4.1], [6.06, 9.7, 4.16], [6.03, 13.76, 4.07], [6.03, 17.79, 3.97], [6.03, 1.6, 4.08], [0.31, 7.69, 6.14], [0.29, 11.74, 6.27], [0.35, 15.76, 6.09], [0.28, 19.82, 6.08], [0.3, 3.64, 6.18], [3.2, 7.68, 6.14], [3.2, 11.74, 6.24], [3.13, 15.76, 6.08], [3.14, 19.83, 6.06], [3.12, 3.63, 6.14], [6.02, 7.66, 6.12], [6.05, 11.76, 6.26], [6.02, 15.77, 6.07], [6.03, 19.83, 6.04], [6.06, 3.63, 6.15], [0.3, 9.7, 8.17], [0.28, 13.74, 8.33], [0.34, 17.8, 8.0], [0.28, 1.61, 8.17], [0.28, 5.7, 8.22], [3.18, 9.71, 8.19], [3.23, 13.73, 8.22], [3.09, 17.8, 7.99], [3.13, 1.6, 8.06], [3.15, 5.66, 8.13], [6.05, 9.69, 8.16], [6.04, 13.78, 8.27], [6.0, 17.83, 7.92], [6.04, 1.57, 8.09], [6.07, 5.64, 8.1], [0.32, 11.68, 10.32], [0.27, 15.98, 10.25], [0.09, -0.34, 10.36], [0.38, 3.61, 10.62], [0.9, 8.11, 12.19], [3.25, 11.57, 10.38], [3.18, 15.91, 10.4], [3.28, -0.39, 10.15], [3.24, 3.68, 10.48], [3.11, 7.66, 10.43], [6.01, 11.52, 10.63], [6.04, 17.98, 11.8], [5.61, 1.08, 11.98], [5.97, 3.64, 10.04], [6.08, 7.65, 10.22], [4.54, 17.3, 12.48], [4.6, 12.36, 11.63], [4.95, 6.84, 13.14], [4.45, 1.7, 13.12], [0.0, 15.35, 11.88], [0.4, 9.54, 13.03], [0.64, 4.21, 12.31], [0.24, -0.4, 12.31], [7.19, 17.4, 12.96], [7.62, 11.58, 11.72], [7.06, 5.61, 12.3], [7.1, 1.53, 12.75], [3.14, 14.54, 11.64], [2.72, 7.98, 12.31], [3.64, 4.13, 12.26], [2.72, 19.18, 13.03], [8.16, 16.17, 13.18], [8.1, 10.85, 13.16], [8.34, 5.21, 13.18], [8.26, 0.67, 13.43], [3.94, 13.51, 12.64], [3.8, 7.84, 13.54], [4.02, 3.16, 13.51], [3.95, 18.33, 13.56], [5.21, 19.34, 13.86], [5.09, 14.31, 13.47], [4.41, 9.27, 13.99], [5.3, 4.17, 13.94], [0.97, 17.11, 13.64], [0.38, 12.02, 13.88], [0.6, 6.64, 13.7], [0.82, 1.66, 13.96], [7.55, 15.13, 14.27], [6.75, 10.46, 13.94], [7.79, 4.61, 14.6], [7.64, -0.19, 14.67], [2.95, 12.71, 13.69], [2.97, 7.19, 14.77], [2.95, 3.08, 14.71], [3.38, 17.5, 14.85], [6.15, -0.61, 15.16], [6.08, 14.59, 14.74], [5.71, 9.67, 14.87], [6.32, 4.41, 15.22], [1.8, 17.28, 15.1], [1.77, 12.18, 14.7], [1.44, 6.95, 15.16], [1.75, 2.1, 15.2], [6.18, 18.29, 16.02], [6.22, 13.18, 15.52], [6.32, 8.33, 15.56], [6.22, 3.12, 16.15], [1.5, 15.89, 15.78], [2.05, 10.75, 15.44], [1.39, 5.66, 16.12], [2.27, 0.74, 15.88], [5.5, 15.7, 15.77], [5.29, 10.71, 16.02], [5.83, 5.73, 16.0], [5.45, 0.59, 15.97], [1.56, 13.26, 15.88], [0.93, 8.32, 15.84], [0.97, 2.99, 16.3], [1.22, 18.52, 15.93], [5.79, 16.93, 16.79], [5.72, 12.13, 16.65], [6.06, 7.19, 16.68], [5.69, 1.82, 16.96], [1.55, 14.61, 16.75], [1.54, 9.67, 16.55], [1.24, 4.37, 17.1], [1.74, -0.46, 16.82], [4.46, 17.13, 17.69], [4.39, 12.65, 17.39], [4.77, 7.53, 17.57], [4.28, 2.19, 17.66], [0.22, 14.64, 17.67], [0.36, 10.28, 17.47], [-0.11, 4.64, 17.96], [0.49, 0.04, 17.69], [7.11, 16.64, 17.67], [6.93, 11.95, 17.69], [7.39, 7.06, 17.61], [6.8, 1.41, 18.03], [2.9, 14.75, 17.62], [2.82, 9.26, 17.44], [2.58, 4.22, 18.02], [3.01, -0.91, 17.7], [8.17, 15.83, 18.56], [8.05, 11.14, 18.51], [7.95, 5.99, 18.68], [8.07, 0.72, 18.74], [3.85, 13.74, 18.44], [3.86, 8.55, 18.44], [3.61, 3.17, 18.75], [3.89, 18.35, 18.6], [5.21, 19.07, 19.16], [5.13, 14.41, 19.15], [4.81, 9.6, 19.21], [4.85, 3.89, 19.5], [0.83, 16.72, 19.08], [0.36, 12.27, 19.25], [0.64, 6.58, 19.43], [0.22, 1.93, 19.52], [7.43, 15.33, 19.89], [7.32, 10.2, 19.61], [6.74, 5.66, 19.7], [7.59, -0.4, 19.78], [2.92, 13.11, 19.57], [3.05, 7.68, 19.55], [2.78, 2.33, 19.85], [2.96, 17.92, 19.85], [5.25, 5.38, 12.28], [1.36, 18.43, 12.25], [7.42, 1.65, 2.0], [7.56, 5.66, 2.06], [7.48, 9.67, 2.05], [7.43, 13.74, 1.94], [7.38, 17.81, 1.78], [1.72, 1.56, 2.05], [1.76, 5.71, 2.18], [1.69, 9.73, 2.31], [1.76, 13.71, 2.11], [1.73, 17.77, 1.9], [4.56, 1.61, 2.06], [4.49, 5.68, 2.06], [4.72, 9.72, 2.19], [4.7, 13.74, 1.84], [4.66, 17.79, 1.84], [7.49, 3.63, 4.1], [7.44, 7.66, 4.1], [7.42, 11.76, 4.23], [7.46, 15.76, 4.02], [7.46, 19.81, 4.04], [1.68, 3.62, 4.16], [1.8, 7.69, 4.16], [1.77, 11.72, 4.26], [1.75, 15.76, 3.97], [1.68, 19.82, 4.06], [4.59, 3.62, 4.16], [4.61, 7.66, 4.07], [4.66, 11.73, 4.23], [4.61, 15.78, 4.01], [4.59, 19.81, 4.04], [7.49, 5.66, 6.14], [7.45, 9.71, 6.17], [7.48, 13.77, 6.23], [7.5, 17.77, 5.99], [7.48, 1.6, 6.13], [1.71, 5.68, 6.17], [1.75, 9.73, 6.2], [1.74, 13.73, 6.23], [1.72, 17.81, 5.92], [1.68, 1.6, 6.14], [4.6, 5.63, 6.15], [4.62, 9.7, 6.22], [4.62, 13.77, 6.18], [4.55, 17.81, 6.0], [4.6, 1.63, 6.1], [7.44, 7.67, 8.1], [7.38, 11.75, 8.4], [7.54, 15.79, 8.07], [7.46, 19.83, 8.1], [7.54, 3.64, 8.22], [1.78, 7.7, 8.11], [1.78, 11.77, 8.3], [1.76, 15.69, 8.34], [1.69, 19.85, 8.15], [1.72, 3.65, 8.27], [4.59, 7.67, 8.15], [4.65, 11.72, 8.31], [4.51, 15.77, 8.1], [4.58, 19.83, 8.01], [4.53, 3.63, 8.11], [7.48, 9.55, 10.04], [7.39, 17.88, 9.8], [7.39, 1.69, 10.05], [0.32, 7.61, 10.05], [1.7, 9.68, 10.04], [1.89, 13.63, 10.18], [1.7, 17.91, 10.0], [1.79, 1.63, 10.02], [1.78, 5.64, 10.02], [4.65, 9.59, 10.02], [5.94, 19.83, 10.18], [4.58, 1.66, 9.92], [4.65, 5.71, 9.95], [4.58, 17.81, 9.81], [7.39, 5.6, 10.14], [6.04, 15.9, 9.92]], "top_of_the_easiest_route_A": [[0.32, 1.73, 0.01], [-0.1, 4.44, 22.55], [0.33, 8.46, 22.94], [0.19, 12.48, 23.0], [0.07, 16.78, 22.88], [2.83, 0.67, 22.97], [3.29, 5.0, 22.6], [2.36, 9.73, 21.54], [2.89, 12.56, 22.99], [3.01, 16.68, 22.89], [5.64, 0.66, 22.92], [6.07, 5.73, 0.18], [5.98, 9.55, 0.02], [5.87, 12.32, 22.56], [5.81, 16.92, 22.61], [6.15, -0.82, 20.42], [6.05, 14.71, 20.44], [5.92, 9.85, 20.38], [5.83, 4.63, 20.53], [1.69, 17.09, 20.41], [1.72, 12.2, 20.11], [1.8, 7.1, 20.4], [1.35, 2.23, 20.61], [6.41, 18.18, 21.43], [6.56, 13.49, 21.38], [6.09, 8.53, 21.29], [6.87, 3.85, 21.57], [2.34, 15.92, 21.35], [2.2, 10.68, 20.13], [2.33, 6.0, 21.45], [1.42, 0.97, 21.67], [5.23, 15.69, 21.45], [5.42, 11.06, 21.35], [4.89, 5.3, 21.72], [5.48, 0.41, 21.19], [1.46, 12.82, 21.64], [1.16, 8.38, 21.2], [1.01, 3.58, 21.42], [0.73, 17.83, 21.5], [7.41, 20.07, 0.19], [7.31, 3.6, 0.29], [7.67, 7.64, 0.39], [7.73, 11.6, 0.33], [7.57, 15.77, 0.08], [1.77, 19.88, 0.2], [2.13, 4.27, 0.26], [1.57, 7.4, 0.3], [1.76, 11.62, 0.53], [1.49, 14.75, 22.98], [4.41, 19.92, 0.24], [4.51, 3.78, 0.38], [3.17, 9.55, 0.44], [4.38, 11.6, 0.14], [4.62, 15.63, 0.08], [0.36, 3.66, 2.02], [0.37, 7.71, 2.27], [0.28, 11.71, 2.31], [0.33, 15.74, 1.96], [0.27, 19.82, 2.04], [3.12, 3.6, 2.24], [3.2, 7.74, 2.06], [3.28, 11.68, 2.23], [3.18, 15.75, 1.93], [3.12, 19.82, 2.12], [6.0, 3.67, 2.2], [6.01, 7.65, 2.09], [6.05, 11.71, 2.06], [6.06, 15.77, 1.96], [6.0, 19.87, 2.06], [0.32, 5.66, 4.15], [0.28, 9.71, 4.2], [0.27, 13.76, 4.06], [0.27, 17.77, 3.92], [0.28, 1.6, 4.07], [3.16, 5.66, 4.16], [3.24, 9.7, 4.18], [3.26, 13.75, 4.01], [3.18, 17.77, 3.94], [3.14, 1.59, 4.12], [6.04, 5.64, 4.11], [6.08, 9.7, 4.17], [6.04, 13.76, 4.02], [6.04, 17.8, 3.96], [6.03, 1.6, 4.09], [0.3, 7.7, 6.16], [0.34, 11.74, 6.2], [0.35, 15.78, 6.0], [0.28, 19.83, 6.1], [0.31, 3.66, 6.19], [3.22, 7.69, 6.15], [3.19, 11.74, 6.21], [3.15, 15.78, 6.02], [3.13, 19.84, 6.08], [3.12, 3.64, 6.16], [6.04, 7.69, 6.14], [6.06, 11.77, 6.21], [6.02, 15.78, 6.01], [6.04, 19.83, 6.05], [6.07, 3.64, 6.16], [0.34, 9.78, 8.22], [0.47, 13.8, 7.97], [0.36, 17.76, 8.01], [0.29, 1.62, 8.19], [0.29, 5.75, 8.23], [3.16, 9.81, 8.18], [3.22, 13.73, 8.09], [3.04, 17.74, 7.98], [3.13, 1.61, 8.07], [3.16, 5.7, 8.15], [6.08, 9.76, 8.17], [5.98, 13.87, 8.27], [6.04, 17.8, 7.92], [6.03, 1.58, 8.08], [6.08, 5.69, 8.1], [0.35, 11.79, 10.21], [0.01, 16.06, 10.45], [0.09, -0.31, 10.35], [0.38, 3.63, 10.58], [0.95, 8.01, 12.2], [3.24, 11.87, 10.21], [3.39, 16.32, 11.17], [3.29, -0.41, 10.15], [3.24, 3.74, 10.47], [3.15, 7.74, 10.39], [6.06, 11.93, 10.5], [5.98, 17.7, 11.67], [5.59, 1.09, 11.97], [5.98, 3.68, 10.05], [6.06, 7.75, 10.21], [4.37, 17.26, 12.53], [4.51, 12.55, 11.57], [4.95, 6.83, 13.18], [4.41, 1.71, 13.09], [0.09, 15.5, 12.23], [0.48, 9.44, 13.05], [0.63, 4.19, 12.3], [0.2, -0.36, 12.3], [6.97, 17.37, 13.07], [7.57, 11.24, 11.64], [7.07, 5.63, 12.31], [7.04, 1.54, 12.81], [3.12, 14.77, 12.09], [2.79, 8.03, 12.27], [3.63, 4.16, 12.25], [2.69, 19.27, 13.06], [8.08, 16.32, 13.46], [8.16, 10.74, 13.11], [8.35, 5.19, 13.18], [8.22, 0.69, 13.44], [3.99, 13.57, 12.78], [3.84, 7.88, 13.52], [4.0, 3.17, 13.49], [3.9, 18.4, 13.6], [5.19, 19.34, 13.87], [5.24, 14.25, 13.58], [4.5, 9.31, 13.92], [5.3, 4.16, 13.93], [0.83, 17.35, 13.83], [0.48, 12.01, 13.67], [0.65, 6.61, 13.68], [0.78, 1.67, 13.99], [7.57, 15.24, 14.55], [6.9, 10.46, 14.06], [7.8, 4.61, 14.6], [7.63, -0.22, 14.68], [3.03, 12.69, 13.79], [2.97, 7.31, 14.76], [2.93, 3.09, 14.69], [3.34, 17.6, 14.91], [6.14, -0.63, 15.16], [6.11, 14.59, 14.91], [5.76, 9.68, 14.88], [6.32, 4.4, 15.22], [1.78, 17.35, 15.23], [1.77, 12.15, 14.69], [1.46, 6.96, 15.15], [1.74, 2.1, 15.19], [6.16, 18.26, 16.01], [6.29, 13.19, 15.66], [6.31, 8.32, 15.58], [6.24, 3.1, 16.13], [1.54, 15.87, 15.75], [1.96, 10.73, 15.43], [1.46, 5.65, 16.08], [2.26, 0.72, 15.86], [5.4, 15.68, 15.87], [5.28, 10.71, 16.01], [5.84, 5.71, 16.01], [5.46, 0.57, 15.98], [1.45, 13.26, 15.82], [0.9, 8.29, 15.87], [1.0, 2.99, 16.32], [1.22, 18.5, 16.18], [5.74, 16.94, 16.83], [5.72, 12.1, 16.71], [6.05, 7.17, 16.69], [5.68, 1.83, 16.96], [1.52, 14.59, 16.72], [1.51, 9.64, 16.57], [1.26, 4.39, 17.09], [1.75, -0.39, 16.9], [4.38, 17.18, 17.69], [4.37, 12.61, 17.42], [4.75, 7.51, 17.57], [4.26, 2.22, 17.63], [0.19, 14.68, 17.63], [0.35, 10.25, 17.5], [-0.1, 4.67, 17.92], [0.5, 0.16, 17.73], [7.06, 16.66, 17.72], [6.89, 11.88, 17.77], [7.37, 7.08, 17.62], [6.76, 1.43, 18.07], [2.87, 14.7, 17.59], [2.82, 9.27, 17.43], [2.59, 4.24, 18.03], [3.03, -0.76, 17.79], [8.16, 15.85, 18.57], [8.05, 11.11, 18.55], [7.95, 6.0, 18.68], [8.04, 0.77, 18.78], [3.84, 13.73, 18.45], [3.86, 8.55, 18.44], [3.6, 3.18, 18.74], [3.87, 18.4, 18.64], [5.23, 19.06, 19.16], [5.12, 14.42, 19.14], [4.83, 9.6, 19.19], [4.85, 3.88, 19.52], [0.83, 16.72, 19.08], [0.37, 12.27, 19.24], [0.65, 6.58, 19.43], [0.16, 1.98, 19.57], [7.44, 15.32, 19.89], [7.36, 10.18, 19.67], [6.74, 5.64, 19.69], [7.59, -0.4, 19.79], [2.92, 13.12, 19.6], [3.05, 7.69, 19.55], [2.76, 2.32, 19.82], [2.95, 17.95, 19.87], [5.26, 5.4, 12.28], [1.33, 18.5, 12.29], [7.42, 1.66, 2.0], [7.56, 5.65, 2.06], [7.48, 9.66, 2.05], [7.42, 13.74, 1.9], [7.38, 17.82, 1.77], [1.72, 1.56, 2.06], [1.77, 5.71, 2.19], [1.7, 9.73, 2.32], [1.76, 13.71, 2.08], [1.74, 17.77, 1.9], [4.56, 1.61, 2.06], [4.5, 5.67, 2.07], [4.73, 9.7, 2.19], [4.7, 13.74, 1.81], [4.66, 17.8, 1.83], [7.5, 3.62, 4.1], [7.44, 7.65, 4.11], [7.42, 11.75, 4.19], [7.45, 15.77, 3.97], [7.46, 19.81, 4.06], [1.68, 3.63, 4.16], [1.8, 7.71, 4.18], [1.8, 11.72, 4.2], [1.76, 15.72, 3.96], [1.68, 19.8, 4.08], [4.59, 3.62, 4.16], [4.62, 7.66, 4.08], [4.67, 11.72, 4.21], [4.63, 15.79, 3.96], [4.59, 19.8, 4.05], [7.49, 5.67, 6.15], [7.5, 9.75, 6.2], [7.46, 13.78, 6.14], [7.51, 17.77, 5.99], [7.49, 1.61, 6.13], [1.72, 5.7, 6.18], [1.76, 9.7, 6.17], [1.79, 13.73, 5.96], [1.71, 17.82, 5.92], [1.68, 1.61, 6.14], [4.61, 5.63, 6.14], [4.63, 9.72, 6.23], [4.62, 13.77, 6.13], [4.55, 17.82, 6.0], [4.59, 1.64, 6.11], [7.45, 7.76, 8.15], [7.45, 11.83, 8.26], [7.52, 15.79, 7.98], [7.46, 19.85, 8.1], [7.55, 3.67, 8.23], [1.81, 7.77, 8.12], [-0.87, 13.87, 9.84], [1.81, 14.63, 9.68], [1.68, 19.82, 8.21], [1.72, 3.68, 8.29], [4.59, 7.74, 8.16], [4.7, 11.77, 8.25], [4.55, 15.82, 7.99], [4.57, 19.82, 8.0], [4.54, 3.66, 8.12], [7.43, 9.68, 10.1], [7.41, 17.95, 9.8], [7.35, 1.7, 10.04], [0.36, 7.72, 10.04], [1.79, 9.84, 10.09], [1.72, 17.82, 10.1], [1.81, 1.64, 10.02], [1.77, 5.72, 10.03], [4.66, 9.78, 10.01], [6.08, 15.9, 9.89], [5.9, 19.82, 10.17], [4.57, 1.68, 9.92], [4.67, 5.77, 9.96], [4.57, 17.79, 9.7], [7.4, 5.69, 10.14], [0.86, 13.76, 11.69]]}, "notes_on_the_results": {"doubts": ["For Zn in place of Ni, with one Ni vacancy, at the interface: its route along [1-10] passes a form with an atom on another element's site, and such routes weren't sought systematically.", "At the interface a lone Ni vacancy's lowest route passes through antisites in r²SCAN. Those weren't sought systematically beside the guest, so the guest's barrier may be too high, and its values don't compare with that vacancy's."]}, "run_times": ["search for forms and paths on the learned potential PET-MAD, 2 runs (319 atoms): 175 to 37,355 s each on 16 vCPUs (AMD EPYC, AMD EPYC 9755).", "r²SCAN relaxations of forms, paths and saddles in the DFT code, 28 runs (319 atoms): 18 to 444 s each on one H100.", "force constants on the learned potential PET-MAD, from which DFT's optimiser starts, 24 runs (319 atoms): 117 to 1,627 s each on 8 vCPUs (AMD EPYC, AMD EPYC 9755, Intel Xeon).", "search for forms and paths on the learned potential PET-MAD, 15 runs (127 to 319 atoms): 2 to 8,717 s each on 8 vCPUs (AMD EPYC, AMD EPYC 9755).", "r²SCAN single point, with a search for lower electronic states, in the DFT code, 13 runs (127 to 319 atoms): 37 to 131 s each on one H100.", "PBEsol stresses of the perfect crystal, for its lattice, in the DFT code (2 atoms): 5 s on 16 vCPUs (AMD EPYC).", "PBEsol single point, with a search for lower electronic states, in the DFT code, 6 runs (127 to 319 atoms): 21 to 54 s each on one H100.", "RPBE stresses of the perfect crystal, for its lattice, in the DFT code (2 atoms): 7 s on 16 vCPUs (AMD EPYC).", "RPBE single point, with a search for lower electronic states, in the DFT code, 6 runs (127 to 319 atoms): 22 to 46 s each on one H100.", "r²SCAN single point, with a search for lower electronic states, in the DFT code, 2 runs (128 to 320 atoms): 32 to 96 s each on one H200.", "PBEsol single point, with a search for lower electronic states, in the DFT code, 2 runs (128 to 320 atoms): 19 to 37 s each on one H200.", "RPBE single point, with a search for lower electronic states, in the DFT code, 2 runs (128 to 320 atoms): 20 to 40 s each on one H200.", "r²SCAN relaxations of forms, paths and saddles in the DFT code, 5 runs (127 atoms): 239 to 873 s each on 8 vCPUs (AMD EPYC 9755)."]}